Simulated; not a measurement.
{"formula": "ZrFeCo2", "space_group": "R-3m", "property": "orbital make-up of the electronic states", "method": {"name": "r²SCAN, with Löwdin's projections of the states", "program": "our DFT code", "known_error": "In our tests on 61 crystals, our DFT code and VASP agreed within 0.05 eV on a centre and 1 point on a share nine times in ten, but another choice of orbitals often changes a share by 10 to 60% of itself, and typically moves a centre by 0.1 eV, or by 0.3 for an early metal's d and 0.7 for a metal's p."}, "notes": ["Our DFT code projects the states on free atoms' orbitals, made orthogonal by Löwdin's method, and our own script averages over energy, so counts and shares are approximate.", "A shell's centre is the mean energy of the middle 80% of its filled states, over all its element's atoms, and its marks are the means around their 10% and 90% points. Its count includes its share of the bonds, so a formally empty shell has one too.", "Energies are from the Fermi level, and states are counted down to −12 eV, or −17 for Zr 4d. A shell may have gaps between its marks, so its centre is a mean and needn't be a level. Weight in a distant band can pull a mark far out, and the centre too.", "Densities of states are of both spins, and are converged to about 5%, except beside narrow peaks and in dips. Those at the Fermi level are averaged over about 0.1 eV, so beside a steep edge they take in its tail.", "The rest of the states lies in shells that aren't named, such as most elements' outer s, or in no orbital, as between the atoms. Most metals' empty p shells aren't projected on, so their neighbours' counts and shares take in part of that weight.", "The remaining notes are on the crystal's structure and ground state.", "r²SCAN puts the magnetic metals Cr, Fe and Co too low in energy beside many of their compounds, so one that has been made can seem unstable, most of all where that element is among its competing phases.", "r²SCAN can give a metal moments that are too large, or that the real one lacks, and can choose the wrong order."], "structure": {"cell": {"a": 4.944, "c": 23.235}, "sites": [["Zr", "3a", 0, 0, 0], ["Zr", "6c", 0, 0, 0.1409], ["Fe", "3b", 0, 0, 0.5], ["Fe", "6c", 0, 0, 0.3343], ["Co", "18h", 0.1646, 0.8354, 0.2497]], "relaxed_in": "r²SCAN", "starting_structure": "a calculated one from the Alexandria database"}, "values": {"filled_shells": {"Zr 4d": {"electrons_per_atom": 3.2, "centre_eV": -2.57, "lower_mark_eV": -4.8, "upper_mark_eV": -0.5}, "Fe 3d": {"electrons_per_atom": 6.7, "centre_eV": -3.05, "lower_mark_eV": -4.8, "upper_mark_eV": -1.2}, "Co 3d": {"electrons_per_atom": 7.8, "centre_eV": -2.54, "lower_mark_eV": -4.3, "upper_mark_eV": -0.9}}, "states_at_the_fermi_level_per_eV_per_atom": 0.99, "mean_states_per_eV_per_atom_in_ranges_from_the_fermi_level": {"−1.5 to 0 eV": 0.87, "−0.3 to 0 eV": 0.78, "0 to 0.3 eV": 0.92, "0 to 1.5 eV": 1.12}, "shares_at_the_fermi_level_percent": {"Co 3d": 47, "Zr 4d": 26, "Fe 3d": 15, "the rest": 12}, "states_at_the_fermi_level_per_eV_per_atom_of_its_element": {"Zr 4d": 1.04, "Fe 3d": 0.6, "Co 3d": 0.92}}, "ground_state": {"method": "r²SCAN", "program": "our DFT code", "energy_above_hull_meV_per_atom": 75, "magnetic_order": "ferrimagnetic"}, "notes_on_the_results": {"notes": ["Within 1.5 eV of the Fermi level the density of states, per eV and atom and averaged over about 0.1 eV, is highest (1.56) at +1.20 eV. Within 1.5 eV of the Fermi level it is lowest (0.62) at −0.65 eV."]}, "run_times": {"this_property": ["Our DFT code, r²SCAN single point with density of states (12 atoms, 9×9×9 k-mesh, 16×16×16 k-mesh for the density of states, spin-polarised): 1.9 min on 16 vCPUs (AMD EPYC)."]}}